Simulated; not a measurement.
{"formula": "MnTaTe4", "space_group": "P-3m1", "property": "magnetic moments under pressure", "method": {"name": "r²SCAN+rVV10, from cells of slightly less and more volume with the shape and atoms relaxed, at 0 K", "program": "dft", "known_error": "In our tests of r²SCAN on three strongly magnetic metals, the net moment's fall with pressure was within 12% of the measured one in two of them, but three times too small in YFe₂, and in 29 crystals whose d ln m/d ln V was 1 or more, another meta-GGA found no magnetic order in half, and typically differed by a factor of two in the rest."}, "notes": ["Its molecules, chains or layers are only weakly bound to one another, so the modulus, and any slope per GPa, is rough.", "The values leave out spin–orbit coupling.", "The remaining notes are on the crystal's structure and ground state.", "r²SCAN+rVV10 can give a metal moments that are too large, or that the real one lacks, and can choose the wrong order."], "caution": "The crystal's structure or ground state is in some doubt; see the notes after the results.", "structure": {"cell": {"a": 3.751, "c": 13.455}, "sites": [["Mn", "1a", 0, 0, 0], ["Ta", "1b", 0, 0, 0.5], ["Te", "2d", "1/3", "2/3", 0.1187], ["Te", "2d", "1/3", "2/3", 0.6319]], "relaxed_in": "r²SCAN+rVV10", "starting_structure": "a calculated one, made by putting other elements into a structure from the Materials Project or the Crystallography Open Database and relaxing it with the learned potential PET-OMat"}, "values": {"log_moment_slope_with_log_volume": 0.43, "hydrostatic_bulk_modulus_GPa": 27.0}, "ground_state": {"method": "r²SCAN+rVV10", "program": "dft", "energy_above_hull_meV_per_atom": 36, "magnetic_order": "ferromagnetic", "kind_of_order_is_decided_in_this_method": false}, "notes_on_the_results": {"notes": ["With 2% less and more volume (steps of 0.02 in ln V), and the shape and atoms relaxed, in the same magnetic order, the pressure changes by +0.58 and −0.50 GPa, which is a bulk modulus of 27.0 GPa. Each 1% of volume changes a by 0.14% and c by 0.71%.", "The integral of the spin density's size, which is 0.74 μB per atom, changes by −0.84% when squeezed and by +0.88% when stretched, so d ln m/d ln V is 0.43. The net moment changes by 0.000 and −0.002 μB per formula unit.", "The remaining notes are on the crystal's structure and ground state.", "The magnetic order is undecided, since the lowest states are too close to rank with confidence."]}, "run_times": {"this_property": ["r²SCAN+rVV10 relaxation in a fixed cell, 5 runs (6 atoms, 676 k-points, spin-polarised): from 7 s (1 step) to 29 s (4 steps) on 16 vCPUs, summing to 83 s."]}}